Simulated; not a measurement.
{"formula": "MgIn2SnAs4", "space_group": "I-42m", "property": "surface energy and band edges", "of": {"face": "(0 0 1)", "termination": "half a plane of In, with 2 As at 1.53 Å beneath it as cut"}, "method": {"name": "r²SCAN+rVV10 on a slab, with HSE06 for the band edges that are marked so", "program": "dft", "known_error": "In our tests on ten faces, ionisation energies were on average 0.4 eV off in HSE06 and 0.8 in r²SCAN, and up to 1.1 and 1.7 too low (MgO), and seven faces' affinities 0.3 and 0.4 eV off on average, and up to 0.9 and 1.2; the surface energy is untested."}, "notes": ["The cut leaves half of one plane on each side, and a face that ends in a whole plane can have very different values.", "The cut breaks 10.8 In–As (2.64 Å) bonds per nm², for the two new faces together.", "The slab is bare and stoichiometric. A learned potential (PET-OMat) chose its cut and starting positions, from which r²SCAN+rVV10 relaxed it, with its middle held. A reconstruction may have been missed.", "The values leave out spin–orbit coupling."], "caution": "Some of these results are doubtful; see the notes after them.", "structure": {"cell": {"a": 6.075, "c": 12.02}, "sites": [["Mg", "2a", 0, 0, 0], ["In", "4d", 0, 0.5, 0.25], ["Sn", "2b", 0, 0, 0.5], ["As", "8i", 0.2493, 0.2493, 0.1229]], "relaxed_in": "r²SCAN+rVV10", "starting_structure": "a calculated one, made by putting other elements into a structure from the Materials Project or the Crystallography Open Database and relaxing it with the learned potential PET-OMat", "slab": {"atoms": 32, "thickness_A": 24.0, "surface_cell": {"a": 6.07, "b": 6.07, "gamma": 90.0}}}, "values": {"surface_energy_J_per_m2": 0.88, "ionisation_energy_eV": 4.97, "electron_affinity_eV": 4.34, "ionisation_energy_hse06_eV": 5.08, "electron_affinity_hse06_eV": 4.16, "gap_at_face_eV": 0.64, "tensile_surface_stress_averaged_over_directions_N_per_m": 0.3, "outer_atoms_move_out_from_slab_middle_A": {"In": -1.23}}, "ground_state": {"method": "r²SCAN+rVV10", "program": "dft", "energy_above_hull_meV_per_atom": 0, "magnetic_order": "none"}, "notes_on_the_results": {"notes": ["Relaxing moves In atoms by up to 1.2 Å, so the values are of a face that has rearranged, and may no longer end as it was cut.", "The remaining notes are on the crystal's structure and ground state.", "At its size, the gap in r²SCAN+rVV10 is typically 20 to 40% too narrow, by our tests, and can be under half the real one."]}, "run_times": {"this_property": ["The learned potential PET-OMat, first guess at the structure, which DFT may not use (8 atoms): 8 s on 4 vCPUs (AMD EPYC).", "The learned potential PET-OMat, screening and relaxations of candidate slabs, 3 runs (at most 128 atoms): from 72 s (1 face) to 5.3 min (13 faces) on 16 vCPUs, summing to 7.8 min.", "r²SCAN+rVV10 single point, 28 runs: from 14 s (16 atoms, 96 k-points) to 4.5 min (64 atoms, 45 k-points, cell with vacuum) on 16 vCPUs (AMD EPYC), summing to 42 min.", "r²SCAN+rVV10 single point, 6 runs: from 17 s (8 atoms, 128 k-points) to 97 s (24 atoms, 16 k-points, cell with vacuum) on 4 vCPUs, summing to 4.0 min.", "r²SCAN+rVV10 relaxation in a fixed cell (24 atoms, 9 k-points, cell with vacuum, 5 steps): 55 s on 4 vCPUs (AMD EPYC).", "r²SCAN+rVV10 relaxation in a fixed cell, 10 runs (cell with vacuum): from 28 s (32 atoms, 16 k-points, 2 steps) to 4.3 min (64 atoms, 18 k-points, 6 steps) on 16 vCPUs (AMD EPYC), summing to 17 min.", "r²SCAN+rVV10 single point with band energies, 4 runs (cell with vacuum): from 41 s (32 atoms, 25 k-points, bands at 16 k-points) to 2.2 min (64 atoms, 15 k-points, bands at 14 k-points) on 16 vCPUs (AMD EPYC), summing to 5.9 min.", "r²SCAN+rVV10 single point with band energies (8 atoms, 75 k-points, bands at 1 k-point): 9 s on 4 vCPUs (AMD EPYC).", "HSE06 single point (8 atoms, 75 k-points): 28 s on 16 vCPUs (AMD EPYC).", "HSE06 single point, 2 runs (24 atoms, 9 k-points, cell with vacuum): 7.1 to 10 min each on 16 vCPUs (AMD EPYC).", "HSE06 single point, 3 runs (48 atoms, cell with vacuum): from 30 min (6 k-points) to 63 min (8 k-points) on 32 vCPUs (AMD EPYC), summing to 2.3 h.", "Together these used 96 vCPU-hours.", "These runs were for 7 cuts of its faces together."]}}